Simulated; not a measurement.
{"formula": "CuZrF6", "space_group": "C2/m", "property": "refractive index and optical absorption", "method": {"name": "r²SCAN by independent particles, moved to HSE06's gap, without excitons, local fields, phonons or spin–orbit coupling", "program": "dft", "known_error": "We have no test on magnets, and in our tests on 54 other crystals with direct gaps over 1.2 eV, it missed the refractive index measured below the gap by 3% on average."}, "notes": ["The onsets share the error of HSE06's gap. In our tests on 44 magnetic insulators of 3d metals, HSE06 missed the measured gap, mostly an edge of absorption, by 0.7 eV on average, and was usually too wide.", "The remaining notes are on the crystal's structure and ground state.", "r²SCAN can choose the wrong magnetic order, or give one to a crystal that really has none."], "caution": "Some of these results are doubtful; see the notes after them.", "structure": {"cell": {"a": 7.774, "b": 7.913, "c": 5.615, "beta": 132.8}, "sites": [["Cu", "2a", 0, 0, 0], ["Zr", "2b", 0, 0.5, 0], ["F", "4g", 0, 0.2441, 0], ["F", "4i", 0.2012, 0, 0.9163], ["F", "4i", 0.3082, 0, 0.5251]], "relaxed_in": "r²SCAN", "starting_structure": "a calculated one from the Materials Project"}, "values": {"refractive_index_at_long_wavelengths": 1.43, "electronic_permittivity": 2.03, "refractive_index_at_589_nm": 1.43, "refractive_index_at_589_nm_by_polarisation": {"at 60° from a": 1.42, "along b": 1.44, "at 18° from c": 1.44}, "birefringence_at_long_wavelengths": 0.014, "birefringence_at_589_nm": 0.016, "abbe_number": 80, "onset_of_direct_absorption_at_1_per_μm_eV": 4.82, "onset_above_band_gap_eV": 0.04, "onset_of_direct_absorption_at_10_per_μm_eV": 6.62, "direct_absorption_at_589_nm_per_μm": 0, "efficiency_of_an_ideal_solar_cell_0.5_μm_thick_by_direct_absorption_percent": 0.0}, "ground_state": {"method": "r²SCAN", "program": "dft", "energy_above_hull_meV_per_atom": 49, "magnetic_order": "antiferromagnetic"}, "notes_on_the_results": {"notes": ["Every transition is moved up by 3.58 eV, which makes the least direct gap 4.79 eV, as in HSE06. That is also its band gap, to within 0.02 eV.", "The transition across r²SCAN's least direct gap is forbidden or nearly so: its Kane energy 2|p|²/m is under 0.01 eV. No transition at that point up to 3.0 eV higher has a mean Kane energy of 1 eV.", "Some polarisation reaches 1 per μm at 4.80 eV, but from 4.96 to 5.63 eV none does, and only at 5.73 eV do they all. The first polarisation lies at 44° from a and the last nearly perpendicular to the ab plane, 46° apart. In between, the strongest absorption falls back to 0.00 per μm, at 5.10 eV.", "Up to 12 eV, the mean ε₂, smoothed by 0.1 eV, has 6 peaks, of which the lowest in energy and the most prominent are 0.20 at 5.8 eV, 0.64 at 6.7 eV, 1.7 at 9.8 eV and 4.2 at 11.8 eV.", "The shift exceeds the gap that it corrects, so the strength of the absorption near the edge is uncertain. Where that absorption is strong, the index is uncertain too, even at long wavelengths. In a magnet one shift for all transitions is crude, and those within an ion's own shell, which colour many such crystals, are missing.", "A weaker band lies below the main absorption, and the onset at 1 per μm may be either's.", "The remaining notes are on the crystal's structure and ground state.", "Started from a learned potential's guess instead, DFT relaxes the crystal into another form, with space group P-1 and 14.32 Å³ per atom, which is 5 meV per atom lower.", "Without a U, the gap in r²SCAN of a compound with moments on an open d shell can be several times too narrow."]}, "run_times": {"this_property": ["HSE06 single point with band energies (16 atoms, 32 k-points, bands at 3 k-points, spin-polarised): 60 s on 16 vCPUs (AMD EPYC).", "r²SCAN single point with independent-particle optics, 2 runs (16 atoms, 180 k-points, spin-polarised): 61 s (1 k-point for the optics, 32 empty bands) and 11 min (63 empty bands, k·p interpolation between the k-points) on 16 vCPUs (AMD EPYC).", "Together these used 3.5 vCPU-hours."]}}